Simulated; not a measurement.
{"formula": "FeAlO(PO4)", "space_group": "P2_1/c", "property": "magnetic ordering temperature, exchange couplings and magnons", "method": {"name": "r²SCAN+U (U = 2.5 eV on Fe) fit to collinear orders' energies, with a classical Monte Carlo", "program": "The DFT code and UppASD 6.0.2", "known_error": "On oxides and fluorides with a U it was mostly too low, and came within a quarter of the measured ordering temperature for 7 of 9 in our first test but only 1 of 11 in a second, where it gave 0.1 to 2 times the measured one, and it was far too high for a ferromagnetic iodide."}, "notes": ["These values belong to the calculated collinear order, which may well not be the real one, and another order would have others.", "The couplings are from the energies of collinear orders, with the relaxed crystal held. 14 runs were made, in cells of up to 64 atoms. The k-meshes have 16 to 36 points.", "The model leaves out anisotropy, which can hold a collinear order against a small gain.", "The Curie–Weiss temperature is much rougher than an ordering temperature, and can have the wrong sign where couplings compete.", "A coupling's neighbours are the number of such pairs that an atom of its first site has, on average.", "With the same couplings, quantum spins S would have mean-field and Curie–Weiss temperatures (S + 1)/S times as large as these classical ones.", "With a U the couplings and magnons may still be too strong. Classical spins order too low, which can hide that in the temperature.", "The remaining notes are on the crystal's structure and ground state.", "In our tests on oxides, the gap in r²SCAN with a U missed measured ones by 0.5 eV on average, and was about as often too wide as too narrow.", "r²SCAN+U can choose the wrong magnetic order, or give one to a crystal that really has none."], "caution": "Some of these results are doubtful; see the notes after them.", "structure": {"cell": {"a": 7.137, "b": 10.544, "c": 5.499, "beta": 98.02}, "sites": [["Fe", "4e", 0.0178, 0.1445, 0.1064], ["Al", "4e", 0.3579, 0.174, 0.5534], ["P", "4e", 0.2218, 0.5975, 0.9316], ["O", "4e", 0.0878, 0.68, 0.0595], ["O", "4e", 0.1205, 0.5492, 0.6829], ["O", "4e", 0.2689, 0.2222, 0.2556], ["O", "4e", 0.284, 0.0172, 0.596], ["O", "4e", 0.3953, 0.6758, 0.8898]], "relaxed_in": "r²SCAN+U (U = 2.5 eV on Fe)", "starting_structure": "a calculated one from the Materials Project"}, "values": {"neel_temperature_K": null, "mean_field_temperature_K": null, "curie_weiss_temperature_K": 0.83, "model_keeps_the_order": false, "magnon_bandwidth_meV": null, "mean_spins_with_what_they_induce_μB": {"Fe": 4.0}, "chief_couplings": [{"pair": "Fe–Fe", "distance_Å": 3.26, "neighbours": 1, "spins": "parallel", "J_meV": 1.01}, {"pair": "Fe–Fe", "distance_Å": 3.54, "neighbours": 2, "spins": "opposed", "J_meV": -0.21}, {"pair": "Fe–Fe", "distance_Å": 5.33, "neighbours": 1, "spins": "parallel", "J_meV": -0.37}, {"pair": "Fe–Fe", "distance_Å": 5.52, "neighbours": 2, "spins": "opposed", "J_meV": 0.01}, {"pair": "Fe–Fe", "distance_Å": 6.55, "neighbours": 2, "spins": "opposed", "J_meV": -0.01}]}, "ground_state": {"method": "r²SCAN+U", "program": "dft", "energy_above_hull_meV_per_atom": 0, "magnetic_order": "antiferromagnetic", "kind_of_order_is_decided_in_this_method": false}, "notes_on_the_results": {"notes": ["They are fitted to E = −Σ J e·e over pairs of unit vectors, so a positive J favours parallel spins. There are 7 couplings, out to 7.1 Å, which take in those of longer bonds. Of the couplings, 2 are too small to tell from none, and taken as none. The fit misses the energies by 0.02 meV per spin, where those energies span 1.4 meV per spin. One of the orders lies 0.18 meV per spin below the calculated order.", "All of one atom's couplings add up to: Fe +1.06 meV. In such a sum each counts as positive where it favours this order. In the model, parallel spins lie 0.42 meV per spin above this order, with the structure held.", "Cooled in UppASD, the model ends in a spiral or canted state, 0.21 meV per spin below this order. That gain is 28.0% of the cooled state's energy. In that state the Fe–Fe pairs at 3.54 Å that are opposed in this order have a mean cosine of −0.38, and the Fe–Fe pairs at 5.33 Å that are parallel in this order have a mean cosine of −0.86.", "In a classical Monte Carlo (UppASD) the cooled state orders at 0.90 K, against 5.7 K in mean field. Since that state isn't the collinear order that was calculated, neither of its temperatures is given as a value. In one direction its order has next to no stiffness, since its layers or chains are hardly coupled or since couplings cancel, and a lone layer or chain of such spins never quite orders. So the Monte Carlo's figure is only an estimate: the temperature at which the order spreads across the finite sample that was simulated, or across one of its layers. Whether and where the real crystal orders would depend on its anisotropy and on quantum fluctuations, which are left out.", "The remaining notes are on the crystal's structure and ground state.", "The magnetic order is undecided, since the lowest states are too close to rank with confidence.", "The gap depends on the order: in r²SCAN+U and on the same k-points, another state, with a net moment of 4.0 μB per formula unit, has a gap that is 0.15 eV narrower."]}, "run_times": {"this_property": ["r²SCAN+U single point, 14 runs (spin-polarised): from 24 s (32 atoms, 36 k-points) to 1.9 min (64 atoms, 16 k-points) on 16 vCPUs (AMD EPYC), summing to 13 min.", "UppASD, classical Heisenberg Monte Carlo temperature scan with the model's ground state (4 spins and 16 couplings per cell, supercells of some thousands of spins): 1.8 min on 16 vCPUs (AMD EPYC).", "Together these used 4.0 vCPU-hours."]}}